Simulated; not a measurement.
{"formula": "MgMnAu2", "space_group": "P4/mmm", "property": "optical response and colour of a metal", "method": {"name": "r²SCAN", "program": "dft", "known_error": "In our tests on 21 metals, its reflectance near 633 nm missed the measured one by 4 percentage points in the median, but by 19 to 28 in copper, TiN and AuAl₂, and in an earlier test by 38 in VN."}, "notes": ["The spectrum is that of independent particles, without local fields or spin–orbit coupling. The free electrons' damping isn't calculated, but taken as 0.1 eV. The transitions between bands are smeared by 0.1 eV, and their lifetimes, which would smooth peaks and dips, are left out.", "A reflectance is a flat surface's at normal incidence, and the colour is that of its mirror reflection in daylight. They and ε are means over polarisations. The film is free-standing and has that mean ε, and the sunlight is AM1.5G. The sphere is far smaller than the wavelength, and a value for a range is a mean over photon energy.", "r²SCAN puts the filled d bands of Au too high, so any transitions from them begin too low, in a true metal by some tenths of an eV. These are the figures of the magnetic order that is given, and can change much with that order. The plasma energy and colour can be far off if the moments are false.", "The lowest plasmon is taken as the first energy at which ε₁ rises through zero with an ε₂ under 2, or under 5 if that zero is sharp.", "The remaining notes are on the crystal's structure and ground state.", "r²SCAN can give a metal moments that are too large, or that the real one lacks, and can choose the wrong order."], "caution": "The crystal's structure or ground state is in some doubt; see the notes after the results.", "values": {"unscreened_plasma_energy_of_free_electrons_eV": 7.46, "least_unscreened_plasma_energy_over_polarisations_eV": 7.34, "polarisation_of_plasmon_and_onset": "none, as they are those of the mean ε", "lowest_plasmon_eV": null, "interband_onset_eV": null, "reflectance_percent": {"450 nm": 64, "550 nm": 73, "633 nm": 71, "650 nm": 71}, "permittivity_at_633_nm": {"ε1": -13, "ε2": 15}, "interband_ε2": {"0.5 eV": 73, "0.75 eV": 38, "1 eV": 19, "1.25 eV": 16, "1.5 eV": 13, "2 eV": 14, "3 eV": 6.0, "5 eV": 3.8}, "plasmonic_quality_−ε1/ε2_at_633_nm": 0.85, "colour_CIELAB": {"L*": 88, "a*": -4, "b*": 6, "C*": 7}, "sunlight_absorbed_by_an_opaque_piece_percent": 24, "daylight_through_a_10_nm_film_percent": 29, "width_of_hyperbolic_range_eV": 0.0, "absorption_of_a_small_sphere_in_water_um2_per_um3": {"400 to 700 nm": 24, "700 to 1350 nm": 3.2}, "mean_interband_ε2_from_800_to_2500_nm": 30}, "structure": {"cell": {"a": 3.246, "c": 6.467}, "sites": [["Mg", "1a", 0, 0, 0], ["Mn", "1b", 0, 0, 0.5], ["Au", "2h", 0.5, 0.5, 0.2575]], "relaxed_in": "r²SCAN", "starting_structure": "a calculated one from the Alexandria database"}, "ground_state": {"method": "r²SCAN", "program": "dft", "energy_above_hull_meV_per_atom": 23, "magnetic_order": "ferromagnetic", "kind_of_order_is_decided_in_this_method": false}, "notes_on_the_results": {"notes": ["The free electrons' plasma energy is 7.46 eV (7.3 across c and 7.7 along c). The mean ε₁ first rises through zero at 5.11 eV, but with an ε₂ of 4.0 that is too damped to count as a plasmon. With such a loss a zero counts only if its width is under a fifth of its energy, and this one's width is 4.47 eV. The mean ε has no plasmon up to 24 eV.", "Up to 8 eV, the mean ε₂ of the transitions between bands has local peaks of 76 at 0.5 eV and 5.1 at 5.9 eV. It is already over 1 at 0.3 eV, the lowest energy that is looked at, so no onset is given.", "At 633 nm, depending on the polarisation, it reflects 68% across c and 77% along c, a contrast of 9 points.", "Between 0.5 and 5 eV, a small sphere of it in water absorbs with its most prominent peak at 4.58 eV, where its cross-section for each volume is 107 μm² per μm³ and ε is −1.8 + 3.7i for the polarisation that absorbs most. The sphere's plasmon needs ε₁ near −3.5 and a small ε₂.", "From 5.77 eV to 6.17 eV, ε₁ is negative for one polarisation and positive for another, and that is the widest of several such stretches. But to count as hyperbolic it has to be larger in size than ε₂ in both, and no such range is 0.05 eV wide. Within that stretch it comes nearest at 6.01 eV, where ε is −0.83 + 5.0i across c and 0.96 + 5.5i along c.", "The remaining notes are on the crystal's structure and ground state.", "The magnetic order is undecided, since the lowest states are too close to rank with confidence."]}, "run_times": {"this_property": ["r²SCAN single point with independent-particle optics (4 atoms, 3,072 k-points, 1,536-point k-mesh for the optics, 61 bands, k·p interpolation between the k-points, spin-polarised): 92 s on 4 vCPUs (Intel Xeon)."]}}